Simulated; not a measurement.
{"formula": "ScHfZr14", "space_group": "Amm2", "property": "Bader charges", "method": {"name": "r²SCAN, with Bader's analysis of the density", "program": "our DFT code", "known_error": "In our tests on over 100 crystals, our DFT code's and VASP's mean charges of an element differed by 0.01 e in the median, and by about 0.3 e at most, in perchlorates, where our DFT code's match a calculation with all the electrons."}, "notes": ["Sites are numbered by element in the order of the structure's list, and are given only where an element's atoms differ by 0.05 e or more.", "A Bader charge is not an oxidation state: in a salt it's usually smaller, and in an alloy it also counts how the atoms share the space.", "Our own script averages the atoms' charges, and gives any maximum of the density on a bond between two like atoms of a non-metal or metalloid to those atoms.", "Electrons between the atoms, as in an electride, count as an atom's unless the density has a maximum there.", "The values leave out spin–orbit coupling."], "values": {"mean_charges_e": {"Sc": 0.98, "Hf": 0.05, "Zr": -0.07}, "charges_of_unlike_sites_e": {"Zr1": 0.53, "Zr2": -0.55, "Zr3": 0.02, "Zr4": 0.16, "Zr5": -0.4, "Zr6": -0.17, "Zr7": -0.06}, "mean_basin_volumes_Å3": {"Sc": 14.3, "Hf": 24.1, "Zr": 23.9}}, "structure": {"cell": {"a": 9.98, "b": 7.389, "c": 10.106}, "sites": [["Sc", "2a", 0, 0, 0], ["Hf", "2a", 0, 0, 0.4365], ["Zr", "2b", 0.5, 0, 0.4122], ["Zr", "2b", 0.5, 0, 0.846], ["Zr", "4c", 0.2416, 0, 0.2083], ["Zr", "4c", 0.2582, 0, 0.6396], ["Zr", "4d", 0, 0.2088, 0.7195], ["Zr", "4e", 0.5, 0.2097, 0.1275], ["Zr", "8f", 0.2491, 0.2125, 0.9228]], "relaxed_in": "r²SCAN", "starting_structure": "a calculated one from the Alexandria database"}, "ground_state": {"method": "r²SCAN", "program": "our DFT code", "energy_above_hull_meV_per_atom": 79, "magnetic_order": "none"}, "run_times": {"this_property": ["Our DFT code, r²SCAN single point with Bader charges (16 atoms, 256 k-points): 50 s on 16 vCPUs (Intel Xeon)."]}}